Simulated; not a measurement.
{"material": "amorphous SiO₂/largely crystalline HfO₂ with an oxide layer of 50% Al and 50% In", "family": "dipole layers between amorphous silica and largely crystalline hafnia", "design": {"dopant": "Al", "codopant": "In", "share": 50}, "added_cations_1e14_per_cm2": {"Al": 3.63, "In": 3.63}, "method": "Learned potentials made this structure. NEP89 quenched the two films, and PET-MAD relaxed them, and then, with every mass set to 25 u, melted the middle of the stack at 5000 K, held it at 3200 K for 4.5 ps, cooled it to 1400 K in 9 ps and then to 100 K, and relaxed it. r²SCAN at 500 eV (PAW, Γ point, dipole correction) then relaxed it for up to 12 steps, towards 0.12 eV/Å. Atoms tagged 0 stayed where the potentials put them, and those tagged 2 moved as one body. The undoped stacks' and crystalline oxides' values were calculated beforehand in the DFT code, with the same PAW files. A threshold shift is the vacuum step of a blank, which is the same stack with a layer of HfO₂, less this stack's.", "check_against_measurements": "This method missed its check: for six elements, differences between mean shifts were 0.32 V off, where 0.25 was allowed and predicting no change gives 0.44. That supports a large change's direction, and not its size. The other quantities are unchecked. Measured with Al alone, in other stacks: +40 mV for each 10¹⁴/cm² (Suarez-Segovia et al., IEEE Electron Device Letters), and +0.12 V for 0.56 nm of its oxide (Zheng et al., IEEE Transactions on Electron Devices, 2022). No measured shift was compared for In.", "limits": "There is no silicon channel, gate metal or fixed charge, and the layer was put at the interface by hand. The potentials have no explicit long-range electrostatics. PET-MAD's energies favour large dipoles more than r²SCAN's do, so it probably exaggerates differences between layers. The slab's free faces can set its gap. The melt's height is fixed by an assumed volume for each oxide, which the added thickness mostly repeats.", "note": "This is one small glass. Its step scatters from glass to glass by 0.6 to 1.2 V, depending on the layer, so only the mean of many is a prediction. A state's shares are as the DFT code divides it among the atoms, and another division would give other shares.", "zero_of_the_shifts": "The blank only adds HfO₂ to HfO₂, which should shift nothing, yet its vacuum step lies 0.26 ± 0.05 V from that of the stack with no layer, for an unknown cause. So the zero of these shifts is unsure by about that much, and those from the blank were mostly more negative than the measured ones.", "threshold_shift_of_all_cells_V": {"mean": 0.037, "standard_error": 0.075, "cells": 128, "mean_from_the_stack_with_no_layer": 0.302}, "r2SCAN": {"vacuum_step_hafnia_less_silica_eV": -2.48, "slab_gap_eV": 2.698, "highest_filled_state_shares": {"Si": 0.04, "O": 0.95, "Hf": 0.0, "In": 0.0, "Al": 0.01}, "lowest_empty_state_shares": {"Si": 0.01, "O": 0.52, "Hf": 0.08, "In": 0.38, "Al": 0.01}, "threshold_shift_V": 1.007, "largest_force_left_eV_per_angstrom": 0.635, "dopants": {"Al": {"effective_coordination_number": 4.33, "oxygen_bond_angstrom": 1.798, "share_of_its_oxygens_on_Si": 0.38, "share_of_its_oxygens_on_Hf": 0.62}, "In": {"effective_coordination_number": 4.56, "oxygen_bond_angstrom": 2.131, "share_of_its_oxygens_on_Si": 0.29, "share_of_its_oxygens_on_Hf": 0.76}}, "Si_O_Si_bridges": 44, "oxygens_on_one_Si": 9, "O_O_bonds": 0}, "structure_from_the_learned_potentials": {"cell_angstrom": [10.5, 10.5, 29.0], "elements": "Si Si O O O O O Si O O Si O O O Si O O O Si O O Si Si O O O O Si O O O O Si O Si O Si O Si O O O O O Si O Si Si Si O O Si Si O O O O O O Si O O O O O Si O Si Si O Si O O O O Hf O Hf Hf Hf O O O O O O Hf Hf Hf O O O Hf Hf Hf O O O O O Hf O O O O Hf Hf O O Hf O Hf O O O Hf Hf O O O Hf Hf O O Hf O Hf Hf O Hf O Hf O O O O O O O O O O O O In Al Al O O In O O O O O O In In O O Al O Al O", "tags": "00011101010000001100100100011011000111101101111110000000010110110001011022212212211211211212211211212222111122221212121212111122212211111111222211111111111111111111", "positions_angstrom": [[7.484, 8.54, 6.352], [7.099, 0.85, 6.34], [1.597, 6.34, 6.01], [5.259, 0.387, 12.018], [5.402, 4.687, 12.392], [7.954, 0.26, 11.799], [4.735, 9.194, 9.018], [1.046, 0.078, 13.282], [6.748, 2.186, 5.474], [9.703, 2.103, 11.339], [2.865, 2.581, 6.477], [6.34, 3.605, 7.585], [8.898, 7.745, 6.399], [1.711, 3.65, 6.04], [1.023, 4.974, 6.651], [5.766, 0.5, 7.24], [5.874, 6.707, 14.165], [0.971, 6.694, 15.075], [5.43, 6.338, 6.116], [4.28, 2.982, 5.837], [6.706, 2.552, 11.346], [6.027, 9.98, 8.491], [9.657, 0.68, 8.171], [9.954, 4.546, 9.984], [5.428, 6.012, 7.731], [2.886, 7.628, 7.966], [1.308, 4.886, 8.253], [6.522, 5.275, 13.842], [1.07, 6.462, 10.622], [9.919, 5.189, 6.459], [6.542, 0.425, 9.689], [3.444, 6.19, 11.548], [6.574, 5.019, 8.367], [10.076, 2.051, 8.965], [5.82, 3.424, 6.044], [1.53, 2.994, 10.368], [6.585, 0.92, 11.227], [4.34, 0.609, 17.679], [2.305, 7.255, 11.335], [6.456, 7.503, 5.686], [3.408, 1.228, 10.341], [1.861, 7.75, 12.808], [7.07, 8.876, 7.9], [2.594, 0.184, 12.713], [6.668, 4.171, 11.467], [6.666, 4.808, 9.977], [1.745, 8.028, 14.401], [3.739, 1.013, 11.919], [9.437, 0.472, 11.147], [3.097, 2.569, 8.076], [2.08, 8.963, 5.88], [1.762, 10.338, 6.711], [2.645, 7.499, 6.362], [8.332, 1.097, 7.36], [2.472, 10.2, 8.155], [7.482, 9.965, 5.54], [10.321, 6.966, 8.41], [2.638, 8.55, 10.38], [4.007, 6.961, 5.672], [0.433, 5.737, 9.364], [3.874, 2.506, 12.55], [2.395, 1.121, 5.956], [9.452, 10.34, 9.592], [3.892, 3.86, 10.277], [0.201, 0.15, 7.04], [9.241, 6.435, 7.289], [7.943, 5.784, 7.98], [10.431, 2.992, 10.187], [3.154, 8.936, 8.888], [0.069, 10.229, 12.02], [2.994, 2.689, 9.693], [5.884, 4.93, 5.388], [5.63, 4.206, 21.596], [5.633, 7.707, 21.589], [8.158, 0.713, 21.79], [0.144, 7.783, 19.42], [8.155, 7.711, 21.787], [4.374, 0.707, 23.173], [5.884, 0.744, 16.256], [9.624, 4.209, 23.185], [2.904, 7.704, 21.78], [3.444, 5.854, 16.296], [4.278, 6.037, 19.707], [0.383, 0.72, 21.592], [1.529, 2.56, 19.64], [1.519, 5.969, 19.962], [4.375, 4.205, 23.178], [5.535, 0.608, 19.549], [1.986, 4.811, 15.414], [5.664, 2.459, 23.553], [3.594, 4.161, 18.308], [0.379, 4.207, 21.602], [9.624, 7.71, 23.174], [5.266, 4.166, 19.516], [0.097, 4.414, 19.422], [3.224, 2.453, 23.608], [1.482, 9.507, 19.933], [6.33, 3.954, 17.778], [0.415, 9.462, 23.536], [7.013, 0.657, 18.093], [1.792, 9.458, 22.069], [0.382, 7.706, 21.591], [2.908, 0.71, 21.782], [3.225, 9.455, 23.594], [6.8, 5.777, 19.951], [0.174, 0.832, 19.312], [2.927, 2.289, 18.134], [2.272, 2.901, 16.271], [8.474, 5.965, 23.606], [9.627, 0.711, 23.176], [5.634, 0.717, 21.594], [1.788, 2.457, 22.082], [8.831, 4.516, 18.006], [5.663, 9.458, 23.54], [4.323, 2.255, 19.668], [7.04, 5.959, 22.078], [2.836, 9.424, 18.324], [8.155, 4.21, 21.799], [1.059, 5.006, 17.671], [3.225, 5.96, 23.604], [5.458, 7.672, 19.5], [7.042, 9.462, 22.077], [9.481, 6.12, 19.842], [6.774, 9.342, 19.908], [8.041, 2.549, 18.274], [4.223, 9.488, 19.763], [4.372, 7.704, 23.168], [1.787, 5.954, 22.081], [8.476, 9.46, 23.605], [2.824, 6.077, 18.23], [0.414, 5.962, 23.552], [7.04, 2.461, 22.084], [4.181, 7.867, 17.816], [9.513, 2.551, 19.706], [1.602, 7.823, 18.03], [6.812, 7.264, 18.029], [0.025, 4.143, 15.282], [9.266, 7.254, 17.601], [6.357, 9.316, 16.142], [9.564, 9.548, 19.031], [8.476, 2.46, 23.612], [5.663, 5.958, 23.545], [0.416, 2.457, 23.555], [2.904, 4.206, 21.796], [7.85, 9.085, 17.85], [4.262, 3.038, 14.165], [3.702, 4.521, 11.909], [7.351, 2.252, 16.166], [4.659, 1.612, 15.065], [0.27, 2.122, 15.81], [0.855, 9.402, 14.42], [3.06, 4.379, 13.803], [3.11, 8.416, 15.174], [9.73, 1.505, 17.482], [1.688, 0.58, 17.905], [0.619, 1.447, 13.993], [9.632, 5.808, 16.094], [4.88, 7.559, 15.73], [6.804, 2.48, 19.93], [7.648, 4.825, 12.662], [6.776, 3.911, 16.071], [5.668, 4.043, 14.716], [8.082, 6.086, 18.688], [7.69, 5.214, 15.298]]}, "structure_after_r2SCAN": {"cell_angstrom": [10.5, 10.5, 29.0], "elements": "Si Si O O O O O Si O O Si O O O Si O O O Si O O Si Si O O O O Si O O O O Si O Si O Si O Si O O O O O Si O Si Si Si O O Si Si O O O O O O Si O O O O O Si O Si Si O Si O O O O Hf O Hf Hf Hf O O O O O O Hf Hf Hf O O O Hf Hf Hf O O O O O Hf O O O O Hf Hf O O Hf O Hf O O O Hf Hf O O O Hf Hf O O Hf O Hf Hf O Hf O Hf O O O O O O O O O O O O In Al Al O O In O O O O O O In In O O Al O Al O", "tags": "00011101010000001100100100011011000111101101111110000000010110110001011022212212211211211212211211212222111122221212121212111122212211111111222211111111111111111111", "positions_angstrom": [[7.484, 8.54, 6.352], [7.099, 0.85, 6.34], [1.597, 6.34, 6.01], [5.366, 0.285, 12.011], [5.548, 4.71, 12.22], [8.036, 0.185, 11.814], [4.735, 9.194, 9.018], [1.194, 0.041, 13.061], [6.748, 2.186, 5.474], [9.742, 2.045, 11.328], [2.865, 2.581, 6.477], [6.34, 3.605, 7.585], [8.898, 7.745, 6.399], [1.711, 3.65, 6.04], [1.023, 4.974, 6.651], [5.766, 0.5, 7.24], [6.135, 6.782, 13.763], [1.161, 6.814, 14.955], [5.43, 6.338, 6.116], [4.28, 2.982, 5.837], [6.763, 2.454, 11.296], [6.027, 9.98, 8.491], [9.657, 0.68, 8.171], [10.042, 4.53, 10.045], [5.428, 6.012, 7.731], [2.886, 7.628, 7.966], [1.308, 4.886, 8.253], [6.616, 5.261, 13.577], [1.162, 6.451, 10.634], [9.919, 5.189, 6.459], [6.619, 0.374, 9.678], [3.701, 6.404, 11.236], [6.574, 5.019, 8.367], [10.076, 2.051, 8.965], [5.82, 3.424, 6.044], [1.582, 2.882, 10.369], [6.669, 0.827, 11.213], [4.869, 0.532, 17.263], [2.412, 7.318, 11.247], [6.456, 7.503, 5.686], [3.582, 1.23, 10.316], [2.155, 7.726, 12.801], [7.07, 8.876, 7.9], [2.74, 0.002, 12.562], [6.793, 4.056, 11.365], [6.747, 4.746, 9.93], [1.955, 8.155, 14.343], [3.869, 0.96, 11.895], [9.492, 0.422, 11.102], [3.097, 2.569, 8.076], [2.08, 8.963, 5.88], [1.762, 10.338, 6.711], [2.645, 7.499, 6.362], [8.332, 1.097, 7.36], [2.472, 10.2, 8.155], [7.482, 9.965, 5.54], [10.321, 6.966, 8.41], [2.556, 8.664, 10.356], [4.007, 6.961, 5.672], [0.465, 5.745, 9.374], [3.9, 2.367, 12.636], [2.395, 1.121, 5.956], [9.461, 10.308, 9.559], [3.925, 3.866, 10.24], [0.201, 0.15, 7.04], [9.241, 6.435, 7.289], [7.943, 5.784, 7.98], [10.489, 2.957, 10.195], [3.154, 8.936, 8.888], [0.156, 10.121, 11.886], [3.052, 2.656, 9.691], [5.884, 4.93, 5.388], [6.162, 4.141, 21.131], [6.164, 7.641, 21.125], [8.69, 0.648, 21.326], [0.641, 7.756, 18.968], [8.687, 7.646, 21.322], [4.906, 0.641, 22.709], [6.437, 0.679, 15.797], [10.155, 4.143, 22.721], [3.436, 7.638, 21.316], [3.764, 5.959, 15.841], [4.803, 5.948, 19.292], [0.915, 0.654, 21.127], [2.083, 2.502, 19.132], [2.046, 5.868, 19.511], [4.907, 4.139, 22.714], [6.031, 0.533, 19.08], [2.218, 4.985, 15.078], [6.196, 2.393, 23.088], [4.222, 4.105, 17.731], [0.911, 4.141, 21.138], [10.156, 7.644, 22.71], [5.79, 4.089, 19.078], [0.612, 4.337, 18.972], [3.756, 2.387, 23.143], [2.005, 9.49, 19.438], [6.866, 3.836, 17.395], [0.947, 9.396, 23.072], [7.536, 0.602, 17.63], [2.324, 9.392, 21.604], [0.913, 7.64, 21.127], [3.44, 0.644, 21.318], [3.757, 9.389, 23.13], [7.331, 5.688, 19.515], [0.727, 0.79, 18.829], [3.498, 2.246, 17.611], [2.89, 2.933, 15.565], [9.006, 5.899, 23.142], [10.159, 0.645, 22.712], [6.166, 0.651, 21.129], [2.32, 2.391, 21.617], [9.354, 4.486, 17.586], [6.195, 9.392, 23.076], [4.809, 2.202, 19.19], [7.572, 5.894, 21.614], [3.334, 9.355, 17.772], [8.687, 4.144, 21.334], [1.659, 4.776, 17.251], [3.757, 5.894, 23.14], [5.951, 7.619, 19.056], [7.574, 9.396, 21.613], [10.02, 6.071, 19.42], [7.288, 9.294, 19.451], [8.554, 2.51, 17.826], [4.72, 9.414, 19.27], [4.904, 7.638, 22.704], [2.319, 5.888, 21.616], [9.008, 9.395, 23.14], [3.346, 5.98, 17.837], [0.946, 5.896, 23.088], [7.572, 2.395, 21.619], [4.683, 7.761, 17.408], [10.036, 2.492, 19.268], [2.107, 7.717, 17.637], [7.326, 7.209, 17.637], [0.316, 4.193, 14.911], [9.741, 7.226, 17.206], [6.764, 9.223, 15.703], [10.084, 9.523, 18.562], [9.008, 2.394, 23.148], [6.195, 5.893, 23.081], [0.948, 2.391, 23.091], [3.436, 4.14, 21.332], [8.354, 9.026, 17.396], [4.193, 3.034, 14.202], [3.858, 4.765, 11.724], [7.849, 2.233, 15.698], [5.131, 1.679, 14.907], [0.686, 2.21, 15.394], [1.0, 9.471, 14.305], [3.196, 4.555, 13.442], [3.29, 8.614, 15.191], [10.245, 1.476, 17.044], [2.223, 0.57, 17.382], [0.82, 1.496, 13.595], [9.775, 5.811, 15.617], [5.172, 7.629, 15.297], [7.319, 2.399, 19.487], [7.8, 4.676, 12.518], [7.07, 3.806, 15.66], [5.75, 4.12, 14.553], [8.608, 6.046, 18.295], [7.861, 5.24, 15.002]]}, "run_times": ["melt and quench of 2 cells with the learned potential PET-MAD, 64 runs (164 atoms): 1,983 to 5,738 s each on 4 vCPUs (AMD EPYC, Intel Xeon).", "r²SCAN relaxation, 128 runs (164 atoms): 97 to 1,461 s each on 16 vCPUs (AMD EPYC, Intel Xeon).", "HSE06 single point, 4 runs (164 atoms): 412 to 609 s each on 16 vCPUs (AMD EPYC)."]}